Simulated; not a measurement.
{"formula": "Sr2LaPaO6", "space_group": "P2_1/c", "property": "refractive index and optical absorption", "method": {"name": "r²SCAN by independent particles, moved to HSE06's gap, without excitons, local fields, phonons or spin–orbit coupling", "program": "dft", "known_error": "In our tests on 54 crystals with direct gaps over 1.2 eV, it missed the refractive index measured below the gap by 3% on average, while Abbe numbers were about a quarter too high, and absorption near the edge was often only half the measured."}, "notes": ["The onsets share the error of HSE06's gap. In our three tests on gaps that end in an empty f level, HSE06 without spin–orbit coupling lay 0 to 1.1 eV above the measured optical gap.", "The remaining notes are on the crystal's structure and ground state.", "Few compounds of Pa have been made, so a missing competing phase is likelier than usual.", "Where empty 5f levels set the gap, that in r²SCAN can be far narrower than a hybrid functional's, and we haven't tested it against measurement.", "With spin–orbit coupling a gap in r²SCAN is usually too narrow, so it needn't be nearer the real one than the gap without."], "caution": "Some of these results are doubtful; see the notes after them.", "values": {"refractive_index_at_long_wavelengths": 1.9, "electronic_permittivity": 3.6, "refractive_index_at_589_nm": 1.93, "refractive_index_at_589_nm_by_polarisation": {"nearly perpendicular to the ab plane": 1.91, "along b": 1.93, "at 5° from a": 1.94}, "birefringence_at_long_wavelengths": 0.023, "birefringence_at_589_nm": 0.024, "abbe_number": 45, "onset_of_direct_absorption_at_1_per_μm_eV": 6.1, "onset_above_band_gap_eV": 0.68, "onset_of_direct_absorption_at_10_per_μm_eV": 6.39, "direct_absorption_at_589_nm_per_μm": 0, "efficiency_of_an_ideal_solar_cell_0.5_μm_thick_by_direct_absorption_percent": 0.0}, "structure": {"cell": {"a": 6.068, "b": 6.265, "c": 10.615, "beta": 124.78}, "sites": [["Sr", "4e", 0.2324, 0.0484, 0.7466], ["La", "2a", 0, 0, 0], ["Pa", "2d", 0.5, 0, 0.5], ["O", "4e", 0.1524, 0.1851, 0.4432], ["O", "4e", 0.2455, 0.7136, 0.4295], ["O", "4e", 0.3825, 0.0568, 0.2647]], "relaxed_in": "r²SCAN", "starting_structure": "a calculated one from the Alexandria database"}, "ground_state": {"method": "r²SCAN", "program": "dft", "energy_above_hull_meV_per_atom": 6, "magnetic_order": "none"}, "notes_on_the_results": {"notes": ["Every transition is moved up by 1.63 eV, which makes the least direct gap 5.56 eV, as in HSE06. The band gap in HSE06 is 5.42 eV, and without phonons nothing is absorbed between the two.", "The transition across r²SCAN's least direct gap, at Γ, is forbidden or nearly so: its Kane energy 2|p|²/m is under 0.01 eV. The first transition at that point whose mean Kane energy is 1 eV or more lies 1.97 eV higher.", "Direct absorption that is under 1 per μm, but can still matter in a thick piece, begins at the least direct gap of 5.56 eV.", "Some polarisation reaches 1 per μm at 5.63 eV, but from 5.80 to 5.97 eV none does, and only at 6.16 eV do they all. The first polarisation lies at 8° from a and the last along b, 90° apart. In between, the strongest absorption falls back to 0.84 per μm, at 5.92 eV.", "Up to 13 eV, the mean ε₂, smoothed by 0.1 eV, has peaks of 3.4 at 7.0 eV and 6.0 at 8.9 eV.", "If p, d or f levels of Pa form a band edge, spin–orbit coupling mixes them, which can brighten a weak or forbidden transition, though not one that parity forbids, and can shrink the spread between polarisations. r²SCAN misplaces the f levels of La and Pa, so the transitions from or to them are unreliable.", "Spin–orbit coupling, which is left out, narrows the least direct gap by 0.36 eV, and may move the onsets by as much.", "A weaker band lies below the main absorption, and the onset at 1 per μm may be either's."]}, "run_times": {"this_property": ["HSE06 single point with band energies (20 atoms, 18 k-points, bands at 8 k-points): 2.5 min on 16 vCPUs (AMD EPYC).", "r²SCAN single point with independent-particle optics (20 atoms, 60 k-points, 216 bands, k·p interpolation between the k-points): 3.8 min on 4 vCPUs (Intel Xeon).", "r²SCAN single point with independent-particle optics (20 atoms, 60 k-points, 1 k-point for the optics, 106 empty bands): 81 s on 4 vCPUs (Intel Xeon).", "Together these used 61 vCPU-minutes."]}}